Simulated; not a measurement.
{"formula": "C18H18N6O12", "space_group": "P-1", "property": "electric field gradients and quadrupole couplings", "method": {"name": "r²SCAN+rVV10", "program": "dft", "known_error": "In our tests on 74 crystals, 83 quadrupole couplings of various elements lay typically 10% from the measured ones, and within 25% four times in five, though small ones can be far off."}, "notes": ["The gradients are for atoms at rest. Vzz is the tensor's principal value of largest size. A coupling is the size of eQVzz/h, for the isotope's tabulated quadrupole moment Q (Stone, IAEA, INDC(NDS)-0833, 2021). A site's number counts its element's sites in the structure's order.", "Our tests had no ²H, and no ¹⁴N in a molecule. Where water or a CH₃, NH₃ or NH₄ group turns, a measured coupling is an average, and can be far smaller.", "The remaining notes are on the crystal's structure and ground state.", "In a crystal of molecules, the gap in r²SCAN+rVV10 was typically 35 to 45% narrower than by G₀W₀ in our tests."], "caution": "Some of these results are doubtful; see the notes after them.", "structure": {"cell": {"a": 6.637, "b": 8.899, "c": 10.521, "alpha": 65.96, "beta": 85.87, "gamma": 68.21}, "sites": [["C", "2i", 0.0022, 0.2219, 0.0436], ["C", "2i", 0.0543, 0.4086, 0.8145], ["C", "2i", 0.0569, 0.1365, 0.2], ["C", "2i", 0.0988, 0.6177, 0.2477], ["C", "2i", 0.1071, 0.3306, 0.958], ["C", "2i", 0.1536, 0.807, 0.0152], ["C", "2i", 0.2005, 0.7262, 0.1591], ["C", "2i", 0.381, 0.1329, 0.5514], ["C", "2i", 0.4404, 0.8471, 0.5443], ["H", "2i", 0.1371, 0.5588, 0.3596], ["H", "2i", 0.1562, 0.0116, 0.5911], ["H", "2i", 0.2281, 0.3532, 1.0035], ["H", "2i", 0.2111, 0.0924, 0.4172], ["H", "2i", 0.2363, 0.8913, 0.9492], ["H", "2i", 0.2558, 0.2622, 0.5332], ["H", "2i", 0.3574, 0.7751, 0.5212], ["H", "2i", 0.4449, 0.0661, 0.6611], ["H", "2i", 0.5049, 0.7773, 0.654], ["O", "2i", 0.0147, 0.9825, 0.73], ["O", "2i", 0.1121, 0.5965, 0.5993], ["O", "2i", 0.1709, 0.1913, 0.2471], ["O", "2i", 0.2933, 0.5507, 0.7832], ["O", "2i", 0.4184, 0.6692, 0.3469], ["O", "2i", 0.4392, 0.8647, 0.1446], ["N", "2i", 0.1614, 0.5266, 0.7258], ["N", "2i", 0.2777, 0.0257, 0.5233], ["N", "2i", 0.364, 0.7558, 0.2216]], "relaxed_in": "r²SCAN+rVV10", "starting_structure": "a measured one from the Crystallography Open Database"}, "values": {"sites": {"C1": {"Vzz_1e21_V_per_m2": 2.83, "asymmetry": 0.07}, "C2": {"Vzz_1e21_V_per_m2": -2.93, "asymmetry": 0.65}, "C3": {"Vzz_1e21_V_per_m2": 3.54, "asymmetry": 0.11}, "C4": {"Vzz_1e21_V_per_m2": 3.47, "asymmetry": 0.25}, "C5": {"Vzz_1e21_V_per_m2": 3.94, "asymmetry": 0.25}, "C6": {"Vzz_1e21_V_per_m2": 3.92, "asymmetry": 0.24}, "C7": {"Vzz_1e21_V_per_m2": -2.9, "asymmetry": 0.61}, "C8": {"Vzz_1e21_V_per_m2": 3.41, "asymmetry": 0.33}, "C9": {"Vzz_1e21_V_per_m2": 3.53, "asymmetry": 0.4}, "H1": {"Vzz_1e21_V_per_m2": 2.85, "asymmetry": 0.02, "isotope": "2H", "quadrupole_coupling_size_MHz": 0.197, "highest_NQR_line_MHz": 0.148}, "H2": {"Vzz_1e21_V_per_m2": 2.2, "asymmetry": 0.06, "isotope": "2H", "quadrupole_coupling_size_MHz": 0.152, "highest_NQR_line_MHz": 0.116}, "H3": {"Vzz_1e21_V_per_m2": 2.86, "asymmetry": 0.01, "isotope": "2H", "quadrupole_coupling_size_MHz": 0.197, "highest_NQR_line_MHz": 0.149}, "H4": {"Vzz_1e21_V_per_m2": 1.78, "asymmetry": 0.05, "isotope": "2H", "quadrupole_coupling_size_MHz": 0.123, "highest_NQR_line_MHz": 0.094}, "H5": {"Vzz_1e21_V_per_m2": 2.83, "asymmetry": 0.01, "isotope": "2H", "quadrupole_coupling_size_MHz": 0.195, "highest_NQR_line_MHz": 0.147}, "H6": {"Vzz_1e21_V_per_m2": 2.74, "asymmetry": 0.05, "isotope": "2H", "quadrupole_coupling_size_MHz": 0.189, "highest_NQR_line_MHz": 0.144}, "H7": {"Vzz_1e21_V_per_m2": 2.65, "asymmetry": 0.07, "isotope": "2H", "quadrupole_coupling_size_MHz": 0.183, "highest_NQR_line_MHz": 0.141}, "H8": {"Vzz_1e21_V_per_m2": 2.63, "asymmetry": 0.06, "isotope": "2H", "quadrupole_coupling_size_MHz": 0.182, "highest_NQR_line_MHz": 0.139}, "H9": {"Vzz_1e21_V_per_m2": 2.66, "asymmetry": 0.08, "isotope": "2H", "quadrupole_coupling_size_MHz": 0.184, "highest_NQR_line_MHz": 0.141}, "O1": {"Vzz_1e21_V_per_m2": -13.3, "asymmetry": 0.49, "isotope": "17O", "quadrupole_coupling_size_MHz": 8.22, "highest_NQR_line_MHz": 2.36}, "O2": {"Vzz_1e21_V_per_m2": -22.1, "asymmetry": 0.66, "isotope": "17O", "quadrupole_coupling_size_MHz": 13.7, "highest_NQR_line_MHz": 3.83}, "O3": {"Vzz_1e21_V_per_m2": -11.9, "asymmetry": 0.59, "isotope": "17O", "quadrupole_coupling_size_MHz": 7.37, "highest_NQR_line_MHz": 2.09}, "O4": {"Vzz_1e21_V_per_m2": -22.4, "asymmetry": 0.63, "isotope": "17O", "quadrupole_coupling_size_MHz": 13.9, "highest_NQR_line_MHz": 3.9}, "O5": {"Vzz_1e21_V_per_m2": -22.2, "asymmetry": 0.64, "isotope": "17O", "quadrupole_coupling_size_MHz": 13.7, "highest_NQR_line_MHz": 3.86}, "O6": {"Vzz_1e21_V_per_m2": -22.3, "asymmetry": 0.64, "isotope": "17O", "quadrupole_coupling_size_MHz": 13.8, "highest_NQR_line_MHz": 3.88}, "N1": {"Vzz_1e21_V_per_m2": -2.38, "asymmetry": 0.04, "Vzz_axis": "at 61° to its shortest bond (to O)", "isotope": "14N", "quadrupole_coupling_size_MHz": 1.18, "highest_NQR_line_MHz": 0.894}, "N2": {"Vzz_1e21_V_per_m2": -3.35, "asymmetry": 0.87, "Vzz_axis": "at 41° to the line to its nearest atom, an H", "isotope": "14N", "quadrupole_coupling_size_MHz": 1.66, "highest_NQR_line_MHz": 1.6}, "N3": {"Vzz_1e21_V_per_m2": -2.3, "asymmetry": 0.01, "Vzz_axis": "at 62° to its shortest bond (to O)", "isotope": "14N", "quadrupole_coupling_size_MHz": 1.14, "highest_NQR_line_MHz": 0.855}}}, "ground_state": {"method": "r²SCAN+rVV10", "program": "dft", "energy_above_hull_meV_per_atom": 423, "magnetic_order": "none"}, "notes_on_the_results": {"notes": ["By Löwdin's projections, N1's p orbital along the axis of Vzz holds 1.13 electrons, and the two across it 1.05 each on average; N2's p orbital along the axis of Vzz holds 1.44 electrons, and the two across it 1.27 each on average; N3's p orbital along the axis of Vzz holds 1.13 electrons, and the two across it 1.06 each on average. These counts move charge from anions to cations, so they compare only between sites with like neighbours, and to about 0.03 electron. In our tests an imbalance of under 0.2 electron followed the gradient poorly.", "Where the asymmetry is near 1, Vzz's sign and axis say little.", "The remaining notes are on the crystal's structure and ground state.", "Another structure of this formula, a measured one (COD 2206398) in space group Pc, made of separate C₆H₆O₄N₂ molecules, lies 275 meV per atom below the crystal."]}, "run_times": {"this_property": ["r²SCAN+rVV10 single point with electric field gradients (54 atoms, 90 k-points): 25 s on 16 vCPUs (Intel Xeon).", "r²SCAN+rVV10 single point (54 atoms, 90 k-points): 57 s on 16 vCPUs (Intel Xeon).", "Together these used 22 vCPU-minutes."]}}